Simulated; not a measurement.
{"material": "P4₂/nmc ZrO₂(001) on Pnma NiSi(001)", "what": "A dielectric film's permittivity, and the inverse capacitance of its ideal interface, calculated in r²SCAN+rVV10", "check_against_measurements": "The interface capacitance from this method failed its check against measurements, so it is only an ideal, abrupt interface's and shouldn't be taken for a real device's. On six measured capacitors it did worse than guessing, being about 60 m²/F too low for two of amorphous Al₂O₃, for which sapphire stood in, and from 7 too low to 9 too high for the others. The permittivities were far better than guessing, but also missed the bars that were set beforehand: the static one through a few crystals with soft modes, and the electronic one narrowly.", "cell": {"method": "Both lattices are from r²SCAN+rVV10 in VASP, and the electrode is strained to fit the film. This is the pair's smallest fit, whose faces needn't be those that would grow. The learned potential PET-MAD, with D3's dispersion, relaxed 32 placings and chose the endings and how the two lie. r²SCAN+rVV10 in our DFT code then relaxed the stack to 0.01 eV/Å, within any symmetry that it nearly had, and with the electrode's last 3 Å held where that potential left it. The DFT runs have no spin. It wasn't searched for unstable modes, and nothing tests whether the two would react.", "film": {"bulk_lattice_lengths_A": [3.596, 3.596, 5.201], "atoms": 108, "thickness_between_outer_atoms_A": 22.8, "plane_at_the_interface_before_relaxing": "4 O"}, "electrode": {"bulk_lattice_lengths_A": [5.109, 3.329, 5.567], "atoms": 60, "thickness_between_outer_atoms_A": 12.7, "plane_at_the_interface_before_relaxing": "3 Si", "strain_in_the_plane": "+1.8% and −0.5%"}, "shortest_distance_across": "1.65 Å, from the electrode's Si to the film's O"}, "definitions": "The permittivity is along the film's normal. For a film of thickness t, 1/C per area is t/(ε ε₀) plus this one interface's inverse capacitance, and a capacitor's other interface adds its own. t counts from where the film would begin if all its atoms had the density of its middle, and each Å by which that plane is moved into the film adds 11.29/ε m²/F. A negative value only means that the film acts thinner than t. The added oxide thickness is the same quantity in Å of SiO₂. The electrode's imperfect screening is included. A small part of that, the Fermi level's rise within its bands, was worked out from its levels outside the program. Here t counts from 0.84 Å above the electrode's highest atom. Our DFT code's own output counts t from the input's dielectric_boundary, midway between the two sides, and lacks that small part, so it prints another value.", "with_relaxed_ions": {"method": "r²SCAN+rVV10, on 5×3 k-points with 0.15 eV of Gaussian smearing. A charged sheet over the film draws in 3×10¹² electrons per cm², and the values come from a straight line through the potential's change in the film. The ions relax in its field, at 0 K, with the film free along its normal and in shear but clamped in its plane. Constant forces cancel those that the first relaxation left.", "program": "Our DFT code (PAW, 500 eV)", "known_error": "The permittivity was a median of 4% from measurements at room temperature, on 39 crystals, but four of the five measured above 30 came out 18 to 110% too high. The inverse capacitance failed its check, and in trials on about 40 stacks a thicker film, a tighter relaxation or an electrode's finer k-mesh moved it by up to 0.8 m²/F, but for one that then fell into another structure.", "warnings": ["Some of these results are doubtful; see the notes after them."], "errors_from_the_lines_bend_and_any_leak_alone": {"permittivity": 0.7, "inverse_capacitance_m2_per_F": 0.3}, "static_permittivity": 18.0, "inverse_interface_capacitance_m2_per_F": -0.9, "added_oxide_thickness_A": -0.3, "notes_on_the_results": {"warnings": ["The gate stack's results may be inaccurate because the permittivity varies by 4.0% near the middle of the film. Use a thicker film of one material."]}}, "with_frozen_ions": {"method": "r²SCAN+rVV10, on 5×3 k-points with 0.15 eV of Gaussian smearing. A charged sheet over the film draws in 3×10¹² electrons per cm², and the values come from a straight line through the potential's change in the film. The ions are frozen.", "program": "Our DFT code (PAW, 500 eV)", "known_error": "The permittivity was 5% too high on average, against 36 measured crystals. This inverse capacitance wasn't compared with measurements. A k-mesh twice as fine moved it by up to 0.3 m²/F on ten electrodes. VASP repeated it within 0.5 on five of the six stacks that had a value in both codes.", "errors_from_the_lines_bend_and_any_leak_alone": {"permittivity": 0.03, "inverse_capacitance_m2_per_F": 0.2}, "electronic_permittivity": 4.71, "inverse_interface_capacitance_m2_per_F": 0.0, "added_oxide_thickness_A": 0.0}, "bulk_crystal": {"method": "The dielectric response of the film's bulk crystal in r²SCAN+rVV10, along the film's normal, at 0 K and in a fixed cell", "program": "our DFT code", "known_error": "Against measurements, the electronic value was 5% too high on average (41 crystals). The static one was a median of 5% off (43), but up to 60% too high where a mode is soft, and over three times too high in rutile.", "warnings": ["Some of these results are doubtful; see the notes after them."], "pressure_at_this_lattice_GPa": -0.3, "static_permittivity": 18.1, "electronic_permittivity": 4.73, "notes_on_the_results": {"warnings": ["The static dielectric tensor may be off by 0.1% because a polar mode is soft. Rerun with .accuracy('high') and without any SCF tolerance, then compare the two tensors."]}}, "structure": {"about": "As relaxed above. The first 108 atoms are the film's.", "cell_in_the_plane_A": [[3.596, 3.596], [-7.192, 7.192]], "symbols": "O Zr O O Zr O O Zr O O Zr O O Zr O O Zr O O Zr O O Zr O O Zr O O Zr O O Zr O O Zr O O Zr O O Zr O O Zr O O Zr O O Zr O O Zr O O Zr O O Zr O O Zr O O Zr O O Zr O O Zr O O Zr O O Zr O O Zr O O Zr O O Zr O O Zr O O Zr O O Zr O O Zr O O Zr O O Zr O O Zr O Si Ni Ni Si Si Ni Ni Si Si Ni Ni Si Si Ni Ni Si Si Ni Ni Si Si Ni Ni Si Si Ni Ni Si Si Ni Ni Si Si Ni Ni Si Si Ni Ni Si Si Ni Ni Si Si Ni Ni Si Si Ni Ni Si Si Ni Ni Si Si Ni Ni Si", "positions_A": "-2.15 3.90 42.62; -2.15 5.70 41.68; -3.95 5.70 40.74; -2.15 3.90 40.01; -0.35 7.49 39.04; -3.95 5.69 38.03; -2.15 3.90 37.43; -2.15 5.69 36.42; -3.95 5.69 35.39; -2.15 3.89 34.84; -3.95 3.90 33.81; -3.95 5.70 32.77; -2.15 3.90 32.26; -2.17 5.69 31.20; -3.97 5.67 30.16; -2.16 3.90 29.68; -3.95 3.89 28.63; -3.99 5.66 27.55; -2.18 3.86 27.12; -2.18 5.61 26.06; -3.95 5.88 24.94; -2.32 3.93 24.54; -3.91 4.24 23.24; -3.56 6.00 22.29; -1.94 4.04 22.06; -1.88 5.84 20.86; -2.84 4.24 19.84; -2.15 7.50 42.61; -2.15 9.30 41.68; -3.95 9.30 40.74; -2.15 7.49 40.00; -3.95 7.49 39.03; -3.95 9.29 38.03; -2.15 7.49 37.42; -5.75 5.69 36.41; -3.95 9.29 35.39; -2.15 7.49 34.82; -3.95 7.49 33.80; -3.96 9.29 32.77; -2.15 7.50 32.21; -5.76 5.70 31.18; -3.96 9.29 30.15; -2.18 7.48 29.59; -3.97 7.50 28.54; -3.93 9.33 27.54; -2.23 7.49 26.94; -5.78 5.71 25.97; -4.00 9.29 24.93; -2.09 7.73 24.26; -4.00 7.55 23.51; -4.24 9.14 22.30; -1.81 7.86 21.40; -2.58 9.31 20.19; -4.44 9.97 19.82; -5.74 7.50 42.61; 1.45 2.10 41.68; -0.35 2.10 40.75; -5.74 7.50 40.00; 3.24 3.89 39.03; -0.35 2.10 38.04; -5.75 7.49 37.42; 1.44 2.10 36.41; -0.35 2.10 35.40; -5.75 7.49 34.82; -0.36 0.30 33.81; -0.36 2.10 32.79; -5.76 7.49 32.22; 1.45 2.10 31.20; -0.36 2.10 30.18; -5.75 7.49 29.61; -0.37 0.31 28.61; -0.32 2.10 27.59; -5.71 7.52 26.99; 1.40 2.16 26.01; -0.37 2.39 25.04; -5.87 7.56 24.39; -4.02 10.96 23.26; -0.38 2.08 22.44; -6.06 7.29 21.65; 1.26 2.02 20.97; -0.51 2.21 19.81; 1.45 3.90 42.62; 1.45 5.70 41.68; -0.35 5.70 40.75; 1.45 3.90 40.01; -0.35 3.89 39.04; -0.35 5.69 38.04; 1.45 3.89 37.43; -2.15 2.10 36.42; -0.36 5.69 35.40; 1.44 3.90 34.84; -0.36 3.90 33.82; -0.35 5.70 32.79; 1.44 3.89 32.25; -2.16 2.10 31.23; -0.36 5.70 30.19; 1.44 3.90 29.66; -0.36 3.89 28.63; -0.43 5.70 27.59; 1.42 3.93 27.08; -2.19 2.11 25.98; -0.42 5.55 25.02; 1.53 4.02 24.48; -0.38 3.97 23.51; -0.31 5.94 22.42; 1.31 3.95 21.88; 1.37 5.88 20.98; -0.17 5.25 19.88; -0.67 6.70 6.00; -2.04 2.94 6.33; -0.20 4.77 6.98; -2.49 4.88 7.41; 1.00 5.98 8.49; -1.31 6.07 8.98; -3.09 4.27 9.67; -0.77 4.20 10.24; -0.68 6.68 11.19; -1.95 3.01 11.76; -0.15 4.81 12.44; -2.49 4.89 12.97; 1.05 6.00 13.98; -1.31 6.09 14.49; -3.13 4.31 15.13; -0.75 4.24 15.71; -0.68 6.77 16.72; -1.99 2.99 17.02; -0.29 4.85 17.88; -2.71 4.70 18.26; -3.07 9.10 6.00; -4.43 5.33 6.33; -2.60 7.17 6.98; -4.89 7.28 7.41; -1.39 8.37 8.49; -3.70 8.46 8.98; -5.49 6.67 9.66; -3.17 6.60 10.21; -3.09 9.08 11.17; -4.36 5.41 11.72; -2.57 7.21 12.41; -4.90 7.27 12.99; -1.39 8.40 13.91; -3.72 8.45 14.51; -5.52 6.64 15.15; -3.20 6.59 15.76; -3.14 8.97 16.76; -4.54 5.50 17.25; -2.52 7.02 17.96; -4.62 7.32 18.66; 1.73 4.30 6.00; 0.36 0.54 6.33; 2.19 2.37 6.98; -0.09 2.48 7.41; 3.40 3.58 8.49; 1.09 3.67 8.98; -0.70 1.88 9.67; 1.63 1.81 10.22; 1.71 4.28 11.19; 0.44 0.62 11.73; 2.24 2.41 12.42; -0.07 2.48 13.00; 3.43 3.59 13.93; 1.12 3.66 14.56; -0.66 1.83 15.16; 1.64 1.77 15.80; 1.79 4.32 16.84; -6.58 7.63 17.28; 2.18 2.38 17.97; -0.18 2.40 18.15"}, "notes_on_the_results": {"warnings": ["At the interface, 1 O of the film's atoms lost at least half of their bonds within it."]}, "run_times": ["structure search with the learned potential PET-MAD and D3 (168 atoms): 255 s on 16 vCPUs (Intel Xeon).", "r²SCAN+rVV10 relaxation of the stack in our DFT code (168 atoms): 1,048 s on 32 vCPUs (AMD EPYC).", "r²SCAN+rVV10 gating of the stack with frozen ions in our DFT code (168 atoms): 585 s on 32 vCPUs (AMD EPYC).", "r²SCAN+rVV10 gating of the stack with relaxed ions in our DFT code (168 atoms): 3,635 s on 60 vCPUs (Intel Xeon).", "r²SCAN+rVV10 dielectric response of the bulk crystal in our DFT code (6 atoms): 16 s on 16 vCPUs (AMD EPYC)."]}